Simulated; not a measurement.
{"formula": "SrCa2PdPt6B2", "space_group": "R-3m", "property": "relaxed structure and formation energy", "method": {"name": "r²SCAN", "program": "our DFT code", "known_error": "On alloys and other crystals with few anions or none in our tests, it missed measured formation enthalpies by 0.05 eV per atom and volumes by 1.5% on average. Its competing phases and elements may have used any of our builds. Put on one zero, their energies agreed within 0.13 meV per atom in nine of ten, but about one magnetic run in fifty ended in another state."}, "notes": ["A learned potential took the relaxation's first steps, and DFT finished it. No distortion of lower symmetry was looked for, except any that an order of spins or orbitals brings, so the crystal may be unstable against one.", "The values with spin–orbit coupling rest on a further run, with no atom moved. All the others leave it out. In our tests on six compounds, our DFT code and VASP differed by 0.01 eV per atom on average in the coupling's effect on the formation energy.", "The hull is built from a list of measured and predicted phases of these elements, in the same method. Most of those were relaxed by a learned potential and then loosely by DFT, which in a few left the potential's cell as it was.", "In our tests the cohesive energies of 22 transition metals missed by 0.4 eV per atom on average, and a compound carries its elements' errors in proportion.", "The states at the Fermi level are averaged over about 0.1 eV.", "Our list of phases has no other structure of this formula, so none was compared."], "values": {"formation_energy_eV_per_atom": -0.854, "energy_above_hull_meV_per_atom": 15, "cohesive_energy_eV_per_atom": 5.56, "band_gap_eV": 0.0, "states_at_fermi_level_per_eV_per_atom": 0.2, "unenhanced_sommerfeld_coefficient_mJ_per_K2_per_mol_of_atoms": 0.47, "density_g_per_cm3": 12.07, "volume_Å3_per_atom": 16.81, "magnetic_order": "none", "formation_energy_with_spin_orbit_eV_per_atom": -0.828, "band_gap_with_spin_orbit_eV": 0.0, "states_at_fermi_level_with_spin_orbit_per_eV_per_atom": 0.22, "dimensions_of_bonding": 3, "is_polar": false, "nearest_neighbours_Å": {"Pt–B": 2.18, "Pd–Pt": 2.78, "Sr–Pt": 3.16, "Ca–Pt": 3.2}, "neighbours": {"Sr": "12 Pt at 3.16 Å, 6 B at 3.20 Å and 2 Ca at 3.30 Å", "Ca": "9 Pt (3 at 3.20 and 6 at 3.30 Å), 3 Pd at 3.24 Å, 1 Sr at 3.30 Å and 3 Ca at 3.35 Å", "Pd": "6 Pt at 2.78 Å and 6 Ca at 3.24 Å [icosahedron]", "Pt": "2 B at 2.18 and 2.22 Å (93° apart), 5 Pt (2 at 2.76, 2 at 2.78 and 1 at 3.02 Å), 1 Pd at 2.78 Å, 2 Sr at 3.16 Å and 3 Ca (1 at 3.20 and 2 at 3.30 Å)", "B": "6 Pt (3 at 2.18 and 3 at 2.22 Å) and 3 Sr at 3.20 Å"}, "lowest_mixture_of_other_formulas": [{"formula": "Ca3Pt7B2", "space_group": "R-3m", "share_of_atoms": 0.45, "formation_energy_eV_per_atom": -0.917, "structure_is_by_analogy": true}, {"formula": "Sr3Pt7B2", "space_group": "R-3m", "share_of_atoms": 0.317, "formation_energy_eV_per_atom": -0.859, "structure_is_from": "OQMD"}, {"formula": "Ca2Pd6B", "space_group": "Fm-3m", "share_of_atoms": 0.125, "formation_energy_eV_per_atom": -0.699, "structure_is_from": "Alexandria"}, {"formula": "CaPt2", "space_group": "Fd-3m", "share_of_atoms": 0.079, "formation_energy_eV_per_atom": -1.024, "structure_is_from": "the Materials Project"}, {"formula": "SrB6", "space_group": "Pm-3m", "share_of_atoms": 0.029, "formation_energy_eV_per_atom": -0.527, "structure_is_from": "the Materials Project"}], "energy_above_that_mixture_meV_per_atom": 15}, "structure": {"cell": {"a": 5.544, "c": 22.733}, "sites": [["Sr", "3a", 0, 0, 0], ["Ca", "6c", 0, 0, 0.1449], ["Pd", "3b", 0, 0, 0.5], ["Pt", "18h", 0.1662, 0.8338, 0.3998], ["B", "6c", 0, 0, 0.3319]], "relaxed_in": "r²SCAN", "before_relaxation": {"source": "a calculated one from the Open Quantum Materials Database", "space_group": "R-3m", "cell": {"a": 5.578, "c": 22.945}, "sites": [["Sr", "3a", 0, 0, 0], ["Ca", "6c", 0, 0, 0.1447], ["Pd", "3b", 0, 0, 0.5], ["Pt", "18h", 0.1661, 0.8339, 0.3996], ["B", "6c", 0, 0, 0.3318]]}}, "notes_on_the_results": {"notes": ["The formation energy is relative to fcc Sr (ferromagnetic in r²SCAN, unlike the real metal; the moments lower that metal by about 8 meV per Sr atom), fcc Ca, fcc Pd (ferromagnetic in r²SCAN, unlike the real metal; the moments lower that metal by about 10 meV per Pd atom), fcc Pt and α-rhombohedral B.", "No lower state came from starting with parallel spins."]}, "run_times": {"relaxation_and_ground_state": ["The learned potential PET-MAD, first guess at the structure, which DFT may not use (12 atoms): 14 s on 4 vCPUs (AMD EPYC).", "Our DFT code, r²SCAN single point, 5 runs (12 atoms): from 11 s (49 k-points, spin-polarised) to 24 s (500 k-points) on 4 vCPUs (AMD EPYC), summing to 83 s.", "Our DFT code, r²SCAN relaxation (12 atoms, 196 k-points, 5 steps): 10 s on 16 vCPUs (AMD EPYC).", "Our DFT code, r²SCAN single point with band energies (12 atoms, 245 k-points, bands at 150 k-points): 13 s on 16 vCPUs (AMD EPYC).", "Our DFT code, r²SCAN single point with density of states (12 atoms, 108 k-points, 864-point k-mesh for the density of states): 10 s on 16 vCPUs (AMD EPYC).", "Our DFT code, r²SCAN+SOC single point with density of states (12 atoms, 108 k-points, 864-point k-mesh for the density of states): 30 s on 16 vCPUs (AMD EPYC).", "Together these used 23 vCPU-minutes."]}}